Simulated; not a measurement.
{"formula": "NiAsO2", "space_group": "R-3m", "property": "Bader charges", "method": {"name": "r²SCAN+U (U = 2.4 eV on Ni), with Bader's analysis of the density", "program": "our DFT code", "known_error": "In our tests on over 100 crystals, our DFT code's and VASP's mean charges of an element differed by 0.01 e in the median, and by about 0.3 e at most, in perchlorates, where our DFT code's match a calculation with all the electrons."}, "notes": ["A Bader charge is not an oxidation state: in a salt it's usually smaller, and in an alloy it also counts how the atoms share the space.", "Our own script averages the atoms' charges, and gives any maximum of the density on a bond between two like atoms of a non-metal or metalloid to those atoms.", "Electrons between the atoms, as in an electride, count as an atom's unless the density has a maximum there.", "The remaining notes are on the crystal's structure and ground state.", "r²SCAN+U can choose the wrong magnetic order, or give one to a crystal that really has none."], "caution": "The crystal's structure or ground state is in some doubt; see the notes after the results.", "structure": {"cell": {"a": 2.986, "c": 17.77}, "sites": [["Ni", "3a", 0, 0, 0], ["As", "3b", 0, 0, 0.5], ["O", "6c", 0, 0, 0.3942]], "relaxed_in": "r²SCAN+U (U = 2.4 eV on Ni)", "starting_structure": "a calculated one from the Alexandria database"}, "values": {"mean_charges_e": {"Ni": 1.36, "As": 0.98, "O": -1.17}, "mean_basin_volumes_Å3": {"Ni": 8.2, "As": 15.7, "O": 10.9}}, "ground_state": {"method": "r²SCAN+U", "program": "our DFT code", "energy_above_hull_meV_per_atom": 308, "magnetic_order": "ferromagnetic"}, "notes_on_the_results": {"notes": ["The remaining notes are on the crystal's structure and ground state.", "The crystal comes out as a metal with its U, which suits insulators: a U favours moments, and an order of charges or orbitals that would open a gap can be missed."]}, "run_times": {"this_property": ["Our DFT code, r²SCAN+U single point with Bader charges (4 atoms, 6,272 k-points, spin-polarised): 25 s on 16 vCPUs (AMD EPYC)."]}}